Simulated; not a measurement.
{"formula": "Hf4CoNi", "space_group": "I422", "property": "plasma frequency and Fermi velocity", "method": {"name": "r²SCAN", "program": "The DFT code and BoltzTraP2 26.3.1", "known_error": "In our tests on 28 metals, its plasma frequencies missed the measured ones by 13% in the median and were mostly too high, most of all in the magnets Fe and FeSn, at 1.7 and 2.6 times the measured."}, "notes": ["BoltzTraP2 interpolated the bands from 453 irreducible k-points. The sums over the Fermi surface are at 300 K, without spin–orbit coupling. The plasma frequency is Drude's, unscreened. All electrons are taken to have one mean free path λ, which isn't calculated. Correlations that make electrons heavier are left out.", "These are the figures of the magnetic order that is given, and can change much with that order.", "The remaining notes are on the crystal's structure and ground state.", "r²SCAN puts the magnetic metals Cr, Fe and Co too low in energy beside many of their compounds, so one that has been made can seem unstable, most of all where that element is among its competing phases.", "r²SCAN can give a metal moments that are too large, or that the real one lacks, and can choose the wrong order."], "caution": "The crystal's structure or ground state is in some doubt; see the notes after the results.", "values": {"plasma_frequency_eV": 2.38, "rms_fermi_velocity_1e5_m_per_s": 2.57, "resistivity_times_mean_free_path_1e-16_ohm_m2": 24.1, "lowest_plasma_frequency_eV": 2.28, "highest_plasma_frequency_eV": 2.56, "resistivity_times_mean_free_path_along_best_axis_1e-16_ohm_m2": 20.3, "resistivity_times_mean_free_path_along_worst_axis_1e-16_ohm_m2": 26.6, "spin_polarisation_of_current_percent": -38}, "structure": {"cell": {"a": 6.288, "c": 5.429}, "sites": [["Hf", "8j", 0.1717, 0.6717, 0.25], ["Co", "2a", 0, 0, 0], ["Ni", "2b", 0, 0, 0.5]], "relaxed_in": "r²SCAN", "starting_structure": "a calculated one from the Alexandria database"}, "ground_state": {"method": "r²SCAN", "program": "dft", "energy_above_hull_meV_per_atom": 47, "magnetic_order": "ferromagnetic", "kind_of_order_is_decided_in_this_method": false}, "notes_on_the_results": {"notes": ["The plasma frequency is 2.28 eV in the ab plane and 2.56 along c, with a root mean square of 2.38.", "The resistivity times λ is 26.6 × 10⁻¹⁶ Ω m² in the ab plane and 20.3 along c, with a harmonic mean of 24.1.", "The mean plasma frequency is 1.33 eV for the majority spin and 1.97 eV for the minority spin, which add in squares. In these sums the two spins have 0.21 and 0.38 states per eV and atom, with root-mean-square velocities of 2.40 and 2.66 × 10⁵ m/s. With one relaxation time, the current's spin polarisation is 38%, in favour of the minority spin.", "The remaining notes are on the crystal's structure and ground state.", "The magnetic order is undecided, since the lowest states are too close to rank with confidence."]}, "run_times": {"this_property": ["r²SCAN single point with band energies (6 atoms, 768 k-points, bands at 75 k-points, spin-polarised): 63 s on 4 vCPUs (AMD EPYC).", "r²SCAN single point with band energies, 4 runs (6 atoms, 768 k-points, spin-polarised): from 32 s (bands at 180 k-points) to 41 s (bands at 320 k-points) on 16 vCPUs (AMD EPYC), summing to 2.5 min.", "BoltzTraP2, band interpolation and Boltzmann transport, 3 runs (6 atoms, 14 bands): from 8 s (75 irreducible k-points) to 10 s (453 irreducible k-points) on 4 vCPUs (AMD EPYC), summing to 27 s.", "Together these used 45 vCPU-minutes."]}}